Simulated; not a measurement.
{"formula": "SrPtAgGa2", "space_group": "P4/nmm", "property": "Bader charges", "method": {"name": "r²SCAN, with Bader's analysis of the density", "program": "our DFT code", "known_error": "In our tests on over 100 crystals, our DFT code's and VASP's mean charges of an element differed by 0.01 e in the median, and by about 0.3 e at most, in perchlorates, where our DFT code's match a calculation with all the electrons."}, "notes": ["Sites are numbered by element in the order of the structure's list, and are given only where an element's atoms differ by 0.05 e or more.", "A Bader charge is not an oxidation state: in a salt it's usually smaller, and in an alloy it also counts how the atoms share the space.", "Our own script averages the atoms' charges, and gives any maximum of the density on a bond between two like atoms of a non-metal or metalloid to those atoms.", "Electrons between the atoms, as in an electride, count as an atom's unless the density has a maximum there.", "The values leave out spin–orbit coupling."], "structure": {"origin_choice": 2, "cell": {"a": 4.467, "c": 10.399}, "sites": [["Sr", "2c", 0.25, 0.25, 0.257], ["Pt", "2c", 0.25, 0.25, 0.6208], ["Ag", "2a", 0.75, 0.25, 0], ["Ga", "2b", 0.75, 0.25, 0.5], ["Ga", "2c", 0.25, 0.25, 0.8604]], "relaxed_in": "r²SCAN", "starting_structure": "a calculated one from the Open Quantum Materials Database"}, "values": {"mean_charges_e": {"Sr": 1.43, "Pt": -1.45, "Ag": -0.5, "Ga": 0.26}, "charges_of_unlike_sites_e": {"Ga1": 0.46, "Ga2": 0.06}, "mean_basin_volumes_Å3": {"Sr": 18.6, "Pt": 27.8, "Ag": 23.1, "Ga": 17.2}}, "ground_state": {"method": "r²SCAN", "program": "our DFT code", "energy_above_hull_meV_per_atom": 10, "magnetic_order": "none"}, "run_times": {"this_property": ["Our DFT code, r²SCAN single point with Bader charges (10 atoms, 432 k-points): 27 s on 4 vCPUs (AMD EPYC)."]}}